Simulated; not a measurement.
{"property": "hyperfine couplings of a paramagnetic defect, as ESR and ENDOR would see them", "host": "wurtzite AlN", "formula": "AlN", "defect": "Ca on a site of Al next to Hf on a site of Al", "symbol": "Ca_Al–Hf_Al", "charge": 1, "spin_S": "1/2", "method": "Every coupling is calculated by DFT, and not measured, in the plane-wave PAW program VASP 6.6.1 (a patched build), with the tensors as in Szász, Hornos, Marsman and Gali (Phys. Rev. B 88, 075202). Each is under its method's name: the screened hybrid HSE06; DD-PBE0, an unscreened hybrid with a share of 1/ε∞ = 0.236 of exact exchange (with ε∞ from r²SCAN in our DFT code); the meta-GGA r²SCAN; or the GGA PBEsol. With less exact exchange a trapped carrier tends to spread further. The cell has 160 sites, on r²SCAN's lattice from our DFT code, with the Γ point alone, a cutoff of 400 eV and the PAW files Al_GW, Ca_sv_GW, Hf_sv and N. The starting structure and the spin came from an earlier search over sites, shapes and spins, in r²SCAN and HSE06 in our DFT code. HSE06 relaxed it at that spin, aiming at forces under 0.05 eV/Å. Each method was then made self-consistent at that one structure and spin, from HSE06's orbitals. To show the one k-point's error, which is probably smaller in the hybrids, PBEsol was also run on a 2×2×2 Monkhorst–Pack mesh. The contact term includes VASP's perturbative term for the core's polarisation at N, which VASP finds with a GGA's potential in every method. It leaves out the frozen core's polarisation at Al, Ca and Hf. No quadrupole coupling is given for Hf, as the field gradient there depends too much on the PAW file or on spin–orbit coupling. The calculation is scalar-relativistic, with no spin–orbit coupling, and so has no g shift and no orbital term. It has no vibrations either. Nuclear spins, moments and abundances are from EasySpin's table, after Stone (IAEA INDC(NDS)-0658 and 0650).", "lab_check": "For nuclei other than transition-metal guests' own, the method passed its check against 73 measured couplings of 45 centres: HSE06's median error in a coupling's size was 7%, with 65 within 30%. DD-PBE0's was 7%, r²SCAN's 10% and PBEsol's 19%. HSE06's median error in 16 measured quadrupole couplings' sizes was 8%, and 58 of 71 centres had the point group of their source's model. Signs weren't checked, and many of the measured values were read from abstracts or from others' tables. Another 8 measured centres have no finished calculation.", "known_error": "In tests in HSE06 on a few centres, the largest coupling of the atom with the most spin changed by up to 7% in a cell twice as large (5 centres, in SiC, AlN, Si₃N₄ and HfO₂), by up to 3% with a higher cutoff and finer grids (9 centres), and by under 1% when relaxed further (10). In the first two of those tests, weaker couplings changed by up to 11% and 6%. All of those were at the Γ point. For five more centres in smaller cells of InGaZnO₄, In₂O₃ and ZnO, three of them at a mean-value point, the higher cutoff and finer grids changed none by over 4%. In narrower gaps the spin reaches further, and the errors are larger: for Se⁺ in Si, in PBEsol, 512 sites on a mesh changed the nearest Si's coupling by about 20%, and a weaker one by over a factor of two. Each PAW file was tested on a few small radicals or free ions, against all-electron X2C in PySCF in the same functional, with the coupling's operator by our own code. Each isotope below has VASP's error in a for the worst test with s-like spin, and for the worst with pure p or d spin, whose a comes from polarisation alone, where there was such a test. Those errors are percentages of the all-electron HSE06 value, and a positive one lies on the side away from zero. With p or d spin, much of r²SCAN's and PBEsol's difference from HSE06 in a is this error in the core's treatment, so b and the atoms' spins compare the functionals more fairly. The field gradients weren't tested in that way. Quadrupole couplings of B, Zn, Ga, Ge and In may be somewhat off. Searching 61 defects again, with three times the random moves, found a lower state at 7 of their 183 stable charges (4%).", "definitions": "Couplings are for H = S·A·I, with the state's whole spin S, and include the sign of the isotope's magnetic moment. The isotropic part a is the contact term. The axial part b is half of the dipolar principal value of largest size, so an axial tensor has a + 2b along its axis and a − b across it. At g = 2, 28.0 MHz splits a line by 1 mT. Vzz is the electric field gradient's principal value of largest size, and η is |Vxx − Vyy|/|Vzz|. In the methods other than HSE06, b and Vzz are from the principal values whose axes lie nearest to HSE06's. An atom's spin is the net spin, in electrons, of all the space that is nearer to it than to any other atom, so a vacancy's is shared among its neighbours. The parts by angular momentum are those within its PAW sphere, which misses much of a diffuse orbital and can take in some of a neighbour's. Places are in Å from the defect's middle. They and the axes are in the Cartesian frame of the primitive cell below. A small v is a vacancy.", "notes": ["The quadrupole coupling of Al may be somewhat too small, through its PAW file."], "structure_in_HSE06": {"in_words": "One Ca lies on a 4-fold site of Al, with 5 N at 2.16 to 2.76 Å. One Hf lies on a 4-fold site of Al, with 4 N at 1.98 to 2.05 Å. Those two atoms are 3.27 Å apart.", "atoms_as_element_x_y_z_spin": ["Ca 0.86 -0.46 -1.31 0.05", "Hf -0.86 0.46 1.31 0.00", "N 0.83 -0.51 0.95 0.00", "N -2.54 -0.54 0.74 0.00", "N -0.84 2.41 0.75 0.00", "N -0.85 0.46 3.36 0.00", "N 0.71 -2.55 -1.79 0.02", "N 2.66 0.67 -1.85 0.75", "N -1.05 0.57 -1.68 0.01"]}, "spin_on_all_atoms_by_element": {"HSE06": {"Al": 0.0, "Ca": 0.05, "Hf": 0.0, "N": 0.96}, "DD-PBE0": {"Al": 0.0, "Ca": 0.05, "Hf": 0.0, "N": 0.96}, "r²SCAN": {"Al": -0.01, "Ca": 0.05, "Hf": 0.0, "N": 0.96}, "PBEsol": {"Al": 0.02, "Ca": 0.05, "Hf": 0.0, "N": 0.94}, "PBEsol on the mesh": {"Al": 0.02, "Ca": 0.05, "Hf": 0.0, "N": 0.94}}, "isotopes": {"⁴³Ca": {"I": "7/2", "γ/2π_MHz/T": -2.869, "Q_barn": -0.0408, "natural_abundance_percent": 0.135, "tests_on_radicals": {"with s-like spin": {"all_electron_a_in_HSE06_MHz": -299, "VASP's_error_percent": {"HSE06": 2, "r²SCAN": 3, "PBEsol": 3}}, "VASP's_error_in_b_in_HSE06_percent": -3}}, "¹⁷⁷Hf": {"I": "7/2", "γ/2π_MHz/T": 1.728, "Q_barn": 3.37, "natural_abundance_percent": 18.6, "tests_on_radicals": {"with pure d spin": "none", "with s-like spin": {"all_electron_a_in_HSE06_MHz": 511, "VASP's_error_percent": {"HSE06": 10, "r²SCAN": 10, "PBEsol": 12}}, "VASP's_error_in_b_in_HSE06_percent": -7}}, "¹⁴N": {"I": "1", "γ/2π_MHz/T": 3.078, "Q_barn": 0.02044, "natural_abundance_percent": 99.632, "tests_on_radicals": {"with s-like spin": {"all_electron_a_in_HSE06_MHz": 127, "VASP's_error_percent": {"HSE06": 2, "r²SCAN": 13, "PBEsol": 5}}, "with pure p spin": {"all_electron_a_in_HSE06_MHz": 26.2, "VASP's_error_percent": {"HSE06": 6, "r²SCAN": 67, "PBEsol": 22}}, "VASP's_error_in_b_in_HSE06_percent": 3}}, "²⁷Al": {"I": "5/2", "γ/2π_MHz/T": 11.103, "Q_barn": 0.1466, "natural_abundance_percent": 100.0, "tests_on_radicals": {"with s-like spin": {"all_electron_a_in_HSE06_MHz": 640, "VASP's_error_percent": {"HSE06": -1, "r²SCAN": -5, "PBEsol": 0}}, "with pure p spin": {"all_electron_a_in_HSE06_MHz": -118, "VASP's_error_percent": {"HSE06": 4, "r²SCAN": 11, "PBEsol": -4}}, "VASP's_error_in_b_in_HSE06_percent": 0}}}, "about_the_shells": "No symmetry was imposed on the runs. The approximate point group has those of the crystal's operations that keep the nearby atoms within 0.07 Å (0.2 Å in a flexible network, if its bonds match), and the main spins and their couplings within 15%, in HSE06 or on a mesh if one was run. Spins and tensors are averaged over it, since the supercell and its k-point often have less symmetry than the defect. Where they split like nuclei by more than that, the group found is too low. A shell is the nuclei of one element that lie about as far from the defect's middle and whose principal values match within about 5% of the largest, by symmetry or by chance. Its values are their mean, and its place, neighbours and axis are those of one of them. Only the defect's own atoms, those with the most spin and the most strongly coupled are given, and none that lies nearly as close to the defect's image in the next cell. The values are for one frozen structure, whose spin can be gathered on fewer atoms than ESR finds. A real centre that hops or tunnels between like distortions shows their average, and one on another of the host's sites may differ.", "approximate_point_group": "C1", "shells": [{"nucleus": "⁴³Ca", "count": 1, "role": "the defect's own", "place_Å": "0.86 -0.46 -1.31", "from_the_nearest_atom_with_the_most_spin_Å": 2.19, "neighbours": "5 N at 2.16 to 2.76 Å", "spin_on_each_atom": {"HSE06": 0.048, "DD-PBE0": 0.048, "r²SCAN": 0.047, "PBEsol": 0.047, "PBEsol on the mesh": 0.046}, "spin_in_its_sphere_in_HSE06": {"s": 0.005, "p": 0.015, "d": 0.031}, "isotropic_a_MHz": {"HSE06": -17.9, "DD-PBE0": -17.5, "PBEsol": 3.05, "PBEsol on the mesh": -0.38}, "axial_b_MHz": {"HSE06": -8.93, "DD-PBE0": -8.95, "r²SCAN": -9.18, "PBEsol": -9.34, "PBEsol on the mesh": -8.98}, "principal_values_in_HSE06_MHz": [-35.8, -9.1, -8.92], "axis_of_b_in_HSE06": "0.82 0.54 -0.16", "quadrupole_coupling_eQVzz/h_MHz": {"HSE06": 2.97, "DD-PBE0": 2.98, "r²SCAN": 2.73, "PBEsol": 2.75, "PBEsol on the mesh": 2.5}, "η_in_HSE06": 0.97}, {"nucleus": "¹⁷⁷Hf", "count": 1, "role": "the defect's own", "place_Å": "-0.86 0.46 1.31", "from_the_nearest_atom_with_the_most_spin_Å": 4.74, "neighbours": "4 N at 1.98 to 2.05 Å", "spin_on_each_atom": {"HSE06": 0.0, "DD-PBE0": 0.0, "r²SCAN": 0.0, "PBEsol": 0.0, "PBEsol on the mesh": 0.0}, "isotropic_a_MHz": {"HSE06": -0.05, "DD-PBE0": -0.07, "r²SCAN": -0.01, "PBEsol": 0.03, "PBEsol on the mesh": -0.01}, "axial_b_MHz": {"HSE06": 0.03, "DD-PBE0": 0.03, "r²SCAN": 0.03, "PBEsol": 0.03, "PBEsol on the mesh": 0.03}, "principal_values_in_HSE06_MHz": [-0.11, -0.05, 0.0]}, {"nucleus": "¹⁴N", "count": 1, "role": "the one with the most spin in HSE06", "place_Å": "2.66 0.67 -1.85", "neighbours": "3 Al at 1.90 to 1.94 Å and 1 Ca at 2.19 Å", "spin_on_each_atom": {"HSE06": 0.749, "DD-PBE0": 0.746, "r²SCAN": 0.682, "PBEsol": 0.538, "PBEsol on the mesh": 0.535}, "spin_in_its_sphere_in_HSE06": {"s": 0.018, "p": 0.494}, "isotropic_a_MHz": {"HSE06": 24.6, "DD-PBE0": 24.0, "r²SCAN": 42.7, "PBEsol": 15.7, "PBEsol on the mesh": 15.5}, "core's_part_of_a_in_HSE06_MHz": -35.6, "axial_b_MHz": {"HSE06": 35.8, "DD-PBE0": 35.7, "r²SCAN": 33.4, "PBEsol": 25.5, "PBEsol on the mesh": 25.2}, "principal_values_in_HSE06_MHz": [96.1, -11.2, -11.1], "axis_of_b_in_HSE06": "0.84 0.45 -0.30", "quadrupole_coupling_eQVzz/h_MHz": {"HSE06": 4.99, "DD-PBE0": 4.98, "r²SCAN": 4.42, "PBEsol": 3.15, "PBEsol on the mesh": 3.11}, "η_in_HSE06": 0.03}, {"nucleus": "²⁷Al", "count": 1, "place_Å": "3.95 -0.49 -1.08", "from_the_nearest_atom_with_the_most_spin_Å": 1.9, "neighbours": "4 N at 1.85 to 1.90 Å", "spin_on_each_atom": {"HSE06": -0.005, "DD-PBE0": -0.005, "r²SCAN": -0.006, "PBEsol": -0.002, "PBEsol on the mesh": -0.001}, "spin_in_its_sphere_in_HSE06": {"s": -0.003, "p": -0.006, "d": 0.003}, "isotropic_a_MHz": {"HSE06": -28.5, "DD-PBE0": -28.4, "r²SCAN": -26.5, "PBEsol": -19.7, "PBEsol on the mesh": -19.8}, "axial_b_MHz": {"HSE06": 0.85, "DD-PBE0": 0.85, "r²SCAN": 0.55, "PBEsol": 0.45, "PBEsol on the mesh": 0.46}, "principal_values_in_HSE06_MHz": [-29.7, -29.0, -26.8], "axis_of_b_in_HSE06": "0.69 -0.61 0.39", "quadrupole_coupling_eQVzz/h_MHz": {"HSE06": 6.57, "DD-PBE0": 6.56, "r²SCAN": 5.81, "PBEsol": 5.13, "PBEsol on the mesh": 5.13}, "η_in_HSE06": 0.77}, {"nucleus": "²⁷Al", "count": 1, "place_Å": "2.31 2.37 -1.08", "from_the_nearest_atom_with_the_most_spin_Å": 1.9, "neighbours": "4 N at 1.85 to 1.90 Å", "spin_on_each_atom": {"HSE06": -0.004, "DD-PBE0": -0.004, "r²SCAN": -0.006, "PBEsol": -0.002, "PBEsol on the mesh": -0.002}, "spin_in_its_sphere_in_HSE06": {"s": -0.003, "p": -0.006, "d": 0.003}, "isotropic_a_MHz": {"HSE06": -27.2, "DD-PBE0": -27.0, "r²SCAN": -25.4, "PBEsol": -18.5, "PBEsol on the mesh": -18.2}, "axial_b_MHz": {"HSE06": 0.77, "DD-PBE0": 0.77, "r²SCAN": 0.5, "PBEsol": 0.46, "PBEsol on the mesh": 0.44}, "principal_values_in_HSE06_MHz": [-28.3, -27.5, -25.6], "axis_of_b_in_HSE06": "-0.25 0.88 0.40", "quadrupole_coupling_eQVzz/h_MHz": {"HSE06": 6.02, "DD-PBE0": 6.01, "r²SCAN": 5.31, "PBEsol": 4.68, "PBEsol on the mesh": 4.61}, "η_in_HSE06": 0.84}, {"nucleus": "²⁷Al", "count": 1, "place_Å": "2.34 0.49 -3.75", "from_the_nearest_atom_with_the_most_spin_Å": 1.94, "neighbours": "4 N at 1.85 to 1.94 Å", "spin_on_each_atom": {"HSE06": -0.001, "DD-PBE0": -0.001, "r²SCAN": -0.002, "PBEsol": 0.002, "PBEsol on the mesh": 0.002}, "spin_in_its_sphere_in_HSE06": {"s": -0.002, "p": -0.005, "d": 0.003}, "isotropic_a_MHz": {"HSE06": -20.6, "DD-PBE0": -20.4, "r²SCAN": -20.0, "PBEsol": -14.6, "PBEsol on the mesh": -14.4}, "axial_b_MHz": {"HSE06": 0.88, "DD-PBE0": 0.88, "r²SCAN": 0.66, "PBEsol": 0.61, "PBEsol on the mesh": 0.61}, "principal_values_in_HSE06_MHz": [-21.9, -21.0, -18.8], "axis_of_b_in_HSE06": "0.37 0.23 0.90", "quadrupole_coupling_eQVzz/h_MHz": {"HSE06": 9.69, "DD-PBE0": 9.68, "r²SCAN": 8.93, "PBEsol": 8.16, "PBEsol on the mesh": 8.11}, "η_in_HSE06": 0.38}, {"nucleus": "¹⁴N", "count": 1, "place_Å": "5.41 0.46 -1.72", "from_the_nearest_atom_with_the_most_spin_Å": 2.76, "neighbours": "4 Al at 1.85 to 1.90 Å", "spin_on_each_atom": {"HSE06": 0.066, "DD-PBE0": 0.066, "r²SCAN": 0.072, "PBEsol": 0.079, "PBEsol on the mesh": 0.079}, "spin_in_its_sphere_in_HSE06": {"s": 0.003, "p": 0.049}, "isotropic_a_MHz": {"HSE06": 4.5, "DD-PBE0": 4.38, "r²SCAN": 5.63, "PBEsol": 2.46, "PBEsol on the mesh": 2.76}, "core's_part_of_a_in_HSE06_MHz": -3.63, "axial_b_MHz": {"HSE06": 3.79, "DD-PBE0": 3.82, "r²SCAN": 4.11, "PBEsol": 4.2, "PBEsol on the mesh": 4.18}, "principal_values_in_HSE06_MHz": [12.1, 0.72, 0.7], "axis_of_b_in_HSE06": "1.00 -0.07 0.04", "quadrupole_coupling_eQVzz/h_MHz": {"HSE06": -0.08, "DD-PBE0": -0.09, "r²SCAN": -0.1, "PBEsol": -0.11, "PBEsol on the mesh": -0.11}}, {"nucleus": "¹⁴N", "count": 1, "place_Å": "3.86 3.18 -1.70", "from_the_nearest_atom_with_the_most_spin_Å": 2.78, "neighbours": "4 Al at 1.85 to 1.90 Å", "spin_on_each_atom": {"HSE06": 0.053, "DD-PBE0": 0.053, "r²SCAN": 0.057, "PBEsol": 0.061, "PBEsol on the mesh": 0.056}, "spin_in_its_sphere_in_HSE06": {"s": 0.002, "p": 0.04}, "isotropic_a_MHz": {"HSE06": 3.44, "DD-PBE0": 3.35, "r²SCAN": 4.27, "PBEsol": 1.72, "PBEsol on the mesh": 1.82}, "core's_part_of_a_in_HSE06_MHz": -2.91, "axial_b_MHz": {"HSE06": 3.08, "DD-PBE0": 3.08, "r²SCAN": 3.31, "PBEsol": 3.25, "PBEsol on the mesh": 2.97}, "principal_values_in_HSE06_MHz": [9.59, 0.37, 0.35], "axis_of_b_in_HSE06": "0.43 0.90 0.06", "quadrupole_coupling_eQVzz/h_MHz": {"HSE06": 0.11, "DD-PBE0": 0.1, "r²SCAN": 0.11, "PBEsol": 0.1, "PBEsol on the mesh": 0.03}, "η_in_HSE06": 0.72}], "agreement_between_methods": {"about": "Each is against HSE06. The overlap is 1 − Σ|s − s′|/Σ(|s| + |s′|) over all atoms, and is 1 where their spins are the same. The counts and the mean are over the shells above that have a principal value of 5 MHz or more in HSE06, and the mean is of the changes' sizes, in the principal value whose axis lies nearest to that of HSE06's largest. DD-PBE0 has nearly HSE06's share of exact exchange in this host, so their agreement is little test.", "DD-PBE0": {"overlap_of_the_atoms'_spins": 1.0, "shells_with_the_same_sign_of_a": "7 of 7", "same_strongest_shell": true, "mean_change_in_the_largest_principal_value_percent": 1}, "r²SCAN": {"overlap_of_the_atoms'_spins": 0.93, "shells_with_the_same_sign_of_a": "7 of 7", "same_strongest_shell": true, "mean_change_in_the_largest_principal_value_percent": 12}, "PBEsol": {"overlap_of_the_atoms'_spins": 0.79, "shells_with_the_same_sign_of_a": "6 of 7", "same_strongest_shell": true, "mean_change_in_the_largest_principal_value_percent": 30}}, "host_crystal": {"space_group": "P6_3mc", "primitive_cell_Å": ["3.1071 0.0000 0.0000", "-1.5536 2.6908 0.0000", "0.0000 0.0000 4.9789"], "supercell_matrix": [[-4, 0, 0], [1, -2, 2], [2, 5, 0]], "nearest_image_Å": 12.4}, "run_times": ["a rough start in PBEsol or PBEsol+U, an HSE06 relaxation, and the couplings in HSE06 and then in the three other methods, and in PBEsol on a mesh, in VASP (160 atoms): 4,453 s on 16 vCPUs (AMD EPYC)."]}